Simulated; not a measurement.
{"formula": "PaBr5", "space_group": "P2_1/c", "property": "refractive index and optical absorption", "method": {"name": "r²SCAN+rVV10 by independent particles, moved to HSE06's gap, without excitons, local fields, phonons or spin–orbit coupling", "program": "dft", "known_error": "In our tests on three crystals of molecules or rare-gas atoms the refractive index was 6 to 9% too high, partly because their relaxed cells are denser than the measured ones."}, "notes": ["If p, d or f levels of Pa form a band edge, spin–orbit coupling mixes them, which can brighten a weak or forbidden transition, though not one that parity forbids. r²SCAN+rVV10 misplaces the f levels of Pa, so the transitions from or to them are unreliable.", "The onsets rest on HSE06's gap, which is too narrow in such crystals, and leave out excitons, which lower a real edge and so take back much of that error, or reverse it. In our two tests, that gap lay 0.3 and 0.4 eV above the measured edge of absorption.", "Coordinates of k are in the reciprocal axes of the conventional cell.", "The remaining notes are on the crystal's structure and ground state.", "Few compounds of Pa have been made, so a missing competing phase is likelier than usual.", "Where empty 5f levels set the gap, that in r²SCAN+rVV10 can be far narrower than a hybrid functional's, and we haven't tested it against measurement.", "With spin–orbit coupling a gap in r²SCAN+rVV10 is usually too narrow, so it needn't be nearer the real one than the gap without."], "caution": "Some of these results are doubtful; see the notes after them.", "values": {"refractive_index_at_long_wavelengths": 2.02, "electronic_permittivity": 4.08, "refractive_index_at_589_nm": 2.13, "refractive_index_at_589_nm_by_polarisation": {"along b": 2.09, "at 61° from c": 2.1, "at 17° from a": 2.19}, "birefringence_at_long_wavelengths": 0.082, "birefringence_at_589_nm": 0.099, "abbe_number": 11, "onset_of_direct_absorption_at_1_per_μm_eV": 3.17, "onset_above_band_gap_eV": 0.1, "onset_of_direct_absorption_at_10_per_μm_eV": 3.33, "direct_absorption_at_589_nm_per_μm": 0, "efficiency_of_an_ideal_solar_cell_0.5_μm_thick_by_direct_absorption_percent": 3.0}, "structure": {"cell": {"a": 8.52, "b": 11.209, "c": 12.146, "beta": 133.34}, "sites": [["Pa", "4e", 0.2208, 0.1387, 0.1667], ["Br", "4e", 0, 0.6265, 0.2529], ["Br", "4e", 0.186, 0.6178, 0.6427], ["Br", "4e", 0.1933, 0.1262, 0.6457], ["Br", "4e", 0.4092, 0.1251, 0.0616], ["Br", "4e", 0.4035, 0.6252, 0.0502]], "relaxed_in": "r²SCAN+rVV10", "starting_structure": "a calculated one from the Materials Project"}, "ground_state": {"method": "r²SCAN+rVV10", "program": "dft", "energy_above_hull_meV_per_atom": 0, "magnetic_order": "none"}, "notes_on_the_results": {"notes": ["Every transition is moved up by 0.95 eV, which makes the least direct gap 3.08 eV, as in HSE06. That is also its band gap, to within 0.02 eV.", "The transition across r²SCAN+rVV10's least direct gap, at a point near k = (0.4, 0.11, −0.56), is forbidden or nearly so: its Kane energy 2|p|²/m is under 0.01 eV. The first transition at that point whose mean Kane energy is 1 eV or more lies 2.92 eV higher.", "The polarisations' onsets lie close together: their spread, from where one reaches 1 per μm to where all do, is 0.06 eV.", "Up to 10 eV, the mean ε₂, smoothed by 0.1 eV, has peaks of 3.8 at 3.9 eV and 6.5 at 6.7 eV.", "Sunlight (AM1.5G) offers 1.5 mA/cm² above the band gap of 3.07 eV, of which a film 500 nm thick on a mirror, with no reflection at its front, absorbs 1.2. With only the radiative loss of a perfect absorber with that gap, a film's efficiency would be 3.0%.", "Spin–orbit coupling, which is left out, narrows the least direct gap by 0.15 eV, and may move the onsets by as much."]}, "run_times": {"this_property": ["HSE06 single point with band energies (24 atoms, 12 k-points, bands at 8 k-points): 6.6 min on 32 vCPUs (AMD EPYC).", "r²SCAN+rVV10 single point with independent-particle optics (24 atoms, 24 k-points, 287 bands, k·p interpolation between the k-points): 71 s on 16 vCPUs (AMD EPYC).", "r²SCAN+rVV10 single point with independent-particle optics (24 atoms, 24 k-points, 1 k-point for the optics, 97 empty bands): 43 s on 16 vCPUs (AMD EPYC).", "Together these used 4.0 vCPU-hours."]}}